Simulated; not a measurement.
{"formula": "HgSe", "space_group": "F-43m", "property": "relaxed structure and ground state", "method": {"name": "r²SCAN+D4", "program": "dft", "in_general": "The crystal is relaxed with density functional theory in a plane-wave PAW code, using r²SCAN+D4, with spin. That is r²SCAN, a meta-GGA functional, with the D4 correction for dispersion forces. DFT starts from a learned potential's guess (PET-MAD or PET-OMat) where that lies near the starting structure, and from the starting structure too where the guess goes far. A few collinear magnetic orders are tried wherever a moment survives, and the relaxation keeps the starting symmetry unless such an order lowers it. All this is at 0 K, for perfectly ordered crystals, without zero-point energy, spin–orbit coupling or a Hubbard U. D4 adds an attraction between pairs of atoms, whose strength goes by their elements, their numbers of neighbours and their estimated charges, and a term for triples. For many elements the pairs' strength can change abruptly with the number of neighbours, which put steps of up to 40 meV per atom in the energies of their measured crystals as we scaled the cells. Such steps turned up with Be, Na, Mg, K, Ca, Cr, Mn, Fe, Co, Ni, Rb, Sr, Tc, Ru, Pd, In, Sn, Cs, Ba, Eu, Re, Os, Tl and Pb, though seldom with some of them. Smaller ones, of up to about 7 meV per atom, also turned up with some of the other elements, most often Mo and W."}, "structure": {"cell": {"a": 6.159}, "sites": [["Hg", "4a", 0, 0, 0], ["Se", "4c", 0.25, 0.25, 0.25]], "relaxed_in": "r²SCAN+D4", "starting_structure": "a measured one from the Crystallography Open Database", "before_relaxation": {"space_group": "F-43m", "cell": {"a": 6.072}, "sites": [["Hg", "4a", 0, 0, 0], ["Se", "4c", 0.25, 0.25, 0.25]]}}, "values": {"volume_Å3_per_atom": 29.2, "density_g_per_cm3": 7.95, "formation_energy_eV_per_atom": -0.246, "band_gap_eV": 0.0, "magnetic_order": "none"}, "measured": ["Measured at an unlisted temperature: a = 6.084 Å (Earley, American Mineralogist 35, 337, 1950; COD 9000047). The relaxed volume is 3.7% larger.", "The calculation began from the structure of COD 1538962 (Inorganic Materials (USSR) 25, 198, 1989)."], "notes_on_the_results": {"notes": ["Relaxed HgSe: space group F-43m, 2 atoms in the primitive cell, 29.20 Å³ per atom, 7.95 g/cm³", "Neighbours: Hg has 4 Se at 2.67 Å [HgSe₄ tetrahedron]. Se has 4 Hg at 2.67 Å.", "Formation energy: −0.246 eV per atom, from solid Hg (space group R-3m) and trigonal Se (space group P3_121).", "Magnetism: no moments. No lower state came from starting with parallel spins.", "Band gap (r²SCAN+D4): none, or under 0.05 eV, as the valence and conduction bands touch or nearly do. The density of states at the Fermi level, averaged over about 0.1 eV, is under 0.02 per eV per atom."]}, "run_times": {"this_calculation": ["r²SCAN+D4 single point, 4 runs (2 atoms): from 4 s (6×6×6 k-mesh, spin-polarised) to 13 s (1,024 k-points, spin-polarised, light settings) on 4 vCPUs (Intel Xeon), summing to 27 s.", "r²SCAN+D4 relaxation, 2 runs (2 atoms, 4 steps): 17 s (12×12×12 k-mesh) and 51 s (15×15×15 k-mesh) on 4 vCPUs (Intel Xeon).", "r²SCAN+D4 single point with band energies, 3 runs (2 atoms, 9×9×9 k-mesh): from 3 s (bands at 2 k-points) to 8 s (bands at 376 k-points) on 4 vCPUs (Intel Xeon), summing to 16 s.", "Together these used 7.4 vCPU-minutes."]}}